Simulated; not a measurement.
{"formula": "SrZrSiO5", "space_group": "C2/c", "property": "Bader charges", "method": {"name": "r²SCAN, with Bader's analysis of the density", "program": "our DFT code", "known_error": "In our tests on over 100 crystals, our DFT code's and VASP's mean charges of an element differed by 0.01 e in the median, and by about 0.3 e at most, in perchlorates, where our DFT code's match a calculation with all the electrons."}, "notes": ["Sites are numbered by element in the order of the structure's list, and are given only where an element's atoms differ by 0.05 e or more.", "A Bader charge is not an oxidation state: in a salt it's usually smaller, and in an alloy it also counts how the atoms share the space.", "Our own script averages the atoms' charges, and gives any maximum of the density on a bond between two like atoms of a non-metal or metalloid to those atoms.", "The remaining notes are on the crystal's structure and ground state.", "The gap in r²SCAN is typically 20 to 30% too narrow, by our tests."], "structure": {"cell": {"a": 6.883, "b": 9.187, "c": 7.451, "beta": 113.41}, "sites": [["Sr", "4e", 0, 0.3348, 0.25], ["Zr", "4a", 0, 0, 0], ["Si", "4e", 0, 0.683, 0.25], ["O", "4e", 0, 0.078, 0.25], ["O", "8f", 0.0968, 0.2138, 0.6245], ["O", "8f", 0.1792, 0.4264, 0.9017]], "relaxed_in": "r²SCAN", "starting_structure": "a calculated one from the Alexandria database"}, "values": {"mean_charges_e": {"Sr": 1.66, "Zr": 2.72, "Si": 3.31, "O": -1.54}, "charges_of_unlike_sites_e": {"O1": -1.35, "O2": -1.59, "O3": -1.58}, "mean_basin_volumes_Å3": {"Sr": 17.0, "Zr": 10.0, "Si": 2.9, "O": 15.6}}, "ground_state": {"method": "r²SCAN", "program": "our DFT code", "energy_above_hull_meV_per_atom": 18, "magnetic_order": "none"}, "run_times": {"this_property": ["Our DFT code, r²SCAN single point with Bader charges (16 atoms, 175 k-points): 10 s on 16 vCPUs (AMD EPYC)."]}}